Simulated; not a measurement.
{"formula": "K4ZnAs2", "space_group": "R-3m", "property": "Seebeck coefficient against doping and temperature", "of": {"carriers": "electrons"}, "method": {"name": "Boltzmann equation at a constant relaxation time, on r²SCAN's bands with spin–orbit coupling and without rVV10", "program": "The DFT code and BoltzTraP2 26.3.1", "known_error": "In our only tests with gaps over 1 eV in r²SCAN, on three oxides and TiCoSb, whose gaps reach 2.2 eV, it fell short of all 14 measured coefficients, typically by a third. Our checks add no k-points between the lines that a note describes, so a value can occasionally be off by several times what they show, above all where many bands cross near an edge, as in a supercell."}, "notes": ["Each mass is that of one parabolic band with as many electrons and the same conductivity or Seebeck coefficient. Those are of the electrons alone, and count the undoped crystal's own among them.", "The values without an axis are for grains of all orientations side by side.", "While one sign of carrier conducts, the coefficient depends on how the relaxation time changes with energy, and not on its length. The second set of values has scattering in proportion to the density of states, which in doped crystals missed measurements by more, nearly always falling short, and sometimes had the wrong sign.", "The highest power factor is sought among the dopings of 10¹⁷ to 10²¹ per cm³ that give the coefficient the carriers' own sign, and leave the Fermi level within 0.5 eV of the gap.", "Doping only moves the Fermi level in the static crystal's bands, which is crude at 10²¹ per cm³. Phonon drag and polarons are left out, and whether the crystal can be so doped or so heated isn't calculated.", "The remaining notes are on the crystal's structure and ground state.", "The gap in r²SCAN+rVV10 is typically 20 to 30% too narrow, by our tests."], "caution": "Some of these results are doubtful; see the notes after them.", "values": {"net_doping_per_cm3": [1e+18, 1e+19, 1e+20, 1e+21], "seebeck_coefficient_microvolt_per_K": {"300 K": [-326, -146, -40, null], "600 K": [-417, -226, -78, null], "900 K": [-469, -277, -112, null]}, "seebeck_coefficient_with_scattering_by_density_of_states_microvolt_per_K": {"300 K": [-281, -108, -20, null], "600 K": [-367, -178, -43, null], "900 K": [-416, -225, -66, null]}, "seebeck_coefficient_by_axis_microvolt_per_K": {"a": {"300 K": [-326, -146, -39, null], "600 K": [-416, -225, -77, null], "900 K": [-468, -276, -111, null]}, "c": {"300 K": [-327, -147, -41, null], "600 K": [-418, -227, -79, null], "900 K": [-472, -280, -115, null]}}, "conductivity_over_relaxation_time_1e18_per_ohm_m_s": {"300 K": [0.1, 0.99, 8.8, null], "600 K": [0.097, 0.95, 8.6, null], "900 K": [0.094, 0.91, 8.3, null]}, "conductivity_over_relaxation_time_by_axis_1e18_per_ohm_m_s": {"a": {"300 K": [0.095, 0.93, 8.1, null], "600 K": [0.09, 0.89, 7.9, null], "900 K": [0.088, 0.85, 7.7, null]}, "c": {"300 K": [0.11, 1.1, 10, null], "600 K": [0.11, 1.1, 9.9, null], "900 K": [0.11, 1.0, 9.6, null]}}, "undoped_seebeck_coefficient_microvolt_per_K": {"600 K": -862, "900 K": -584}, "undoped_seebeck_coefficient_with_scattering_by_density_of_states_microvolt_per_K": {"600 K": -908, "900 K": -590}, "undoped_seebeck_coefficient_by_axis_microvolt_per_K": {"a": {"600 K": -816, "900 K": -554}, "c": {"600 K": -941, "900 K": -637}}, "undoped_conductivity_over_relaxation_time_1e18_per_ohm_m_s": {"600 K": 0.00018, "900 K": 0.013}, "undoped_conductivity_over_relaxation_time_by_axis_1e18_per_ohm_m_s": {"a": {"600 K": 0.00018, "900 K": 0.012}, "c": {"600 K": 0.0002, "900 K": 0.014}}, "undoped_carriers_of_each_sign_per_cm3": {"600 K": 1800000000000000.0, "900 K": 1.3e+17}, "fermi_level_above_the_conduction_band_bottom_eV": {"300 K": [-0.03, 0.05, 0.26, null], "600 K": [-0.12, 0.01, 0.25, null], "900 K": [-0.23, -0.04, 0.24, null]}, "conductivity_mass_in_electron_masses": {"300 K": [0.28, 0.28, 0.32, null], "600 K": [0.29, 0.3, 0.33, null], "900 K": [0.31, 0.31, 0.34, null]}, "seebeck_mass_in_electron_masses": {"300 K": [0.27, 0.27, 0.29, null], "600 K": [0.28, 0.28, 0.29, null], "900 K": [0.28, 0.28, 0.3, null]}, "highest_power_factor_over_relaxation_time_1e10_W_per_m_K2_s": {"300 K": 2.1, "600 K": 5.9, "900 K": 11}, "doping_at_that_power_factor_per_cm3": {"300 K": 1e+19, "600 K": 3e+19, "900 K": 7e+19}, "seebeck_coefficient_at_that_power_factor_microvolt_per_K": {"300 K": -131, "600 K": -136, "900 K": -132}, "gap_of_these_bands_eV": 1.17}, "structure": {"cell": {"a": 5.69, "c": 26.706}, "sites": [["K", "6c", 0, 0, 0.2085], ["K", "6c", 0, 0, 0.3829], ["Zn", "3a", 0, 0, 0], ["As", "6c", 0, 0, 0.0854]], "relaxed_in": "r²SCAN+rVV10", "starting_structure": "a measured one from the Crystallography Open Database"}, "ground_state": {"method": "r²SCAN+rVV10", "program": "dft", "energy_above_hull_meV_per_atom": 0, "magnetic_order": "none"}, "notes_on_the_results": {"notes": ["The bands have a gap of 1.17 eV, against a gap of 1.18 eV without spin–orbit coupling.", "Within 0.3 eV of their bottom, the conduction bands have minima at Γ (one valley).", "The sums count the calculated bands' states within 1.2 eV of the band edges, with BoltzTraP2's limit on the Fermi function's argument (fd._FD_XMAX) set to 60. For the second set, our script finds the mean squared velocity at each energy in bins of 0.005 meV, on up to eight randomly shifted k-meshes.", "BoltzTraP2 interpolated the bands from 271 k-points that symmetry leaves distinct, and misses further points near the edges by about 1 meV. The crystal's lattice planes lie up to 8.9 Å apart, so each k-point near a band edge was put on a line of 16 across the zone, at right angles to those planes. As a check, the sums were repeated with lines of half as many, and with a Fourier series that is smoother from one line to the next, each time with other random shifts. That changes the given tables of Seebeck coefficients and conductivities by 1% or less, with a coefficient's size taken as at least 86 μV/K and at most 500.", "The undoped values hang on the gap, and the coefficient above all on the assumption that electrons and holes have the same relaxation time. At 600 K they hold only for a perfect crystal, since a real one's defects can outnumber so few carriers. At 300 K so few carriers cross the gap that they aren't given.", "A null Seebeck coefficient at one doping is where the Fermi level would lie over 0.5 eV beyond the gap, which wasn't calculated."]}, "run_times": {"this_property": ["r²SCAN single point, 2 runs (7 atoms): 5 s (32 k-points) and 8 s (196 k-points) on 4 vCPUs (AMD EPYC).", "r²SCAN single point with band energies, 3 runs (7 atoms, 32 k-points): from 6 s (bands at 12 k-points) to 10 s (bands at 47 k-points) on 4 vCPUs (AMD EPYC), summing to 23 s.", "r²SCAN+SOC single point with band energies, 3 runs (7 atoms, 32 k-points): from 9 s (bands at 28 k-points) to 15 s (bands at 77 k-points) on 16 vCPUs (AMD EPYC), summing to 33 s.", "r²SCAN+SOC single point with band energies (7 atoms, 32 k-points, bands at 178 k-points): 3.4 min on 4 vCPUs (Intel Xeon).", "BoltzTraP2, band interpolation and Boltzmann transport, 3 runs (7 atoms, 6 bands): from 8 s (179 irreducible k-points) to 9 s (271 irreducible k-points) on 4 vCPUs (AMD EPYC), summing to 25 s.", "BoltzTraP2, band interpolation and search for valleys (7 atoms, 6 bands, 99 irreducible k-points): 2 s on 4 vCPUs (AMD EPYC).", "Together these used 26 vCPU-minutes."]}}